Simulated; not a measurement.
{"formula": "ScCo6P4", "space_group": "P-6m2", "property": "Bader charges", "method": {"name": "r²SCAN, with Bader's analysis of the density", "program": "our DFT code", "known_error": "In our tests on over 100 crystals, our DFT code's and VASP's mean charges of an element differed by 0.01 e in the median, and by about 0.3 e at most, in perchlorates, where our DFT code's match a calculation with all the electrons."}, "notes": ["Sites are numbered by element in the order of the structure's list, and are given only where an element's atoms differ by 0.05 e or more.", "A Bader charge is not an oxidation state: in a salt it's usually smaller, and in an alloy it also counts how the atoms share the space.", "Our own script averages the atoms' charges, and gives any maximum of the density on a bond between two like atoms of a non-metal or metalloid to those atoms.", "Electrons between the atoms, as in an electride, count as an atom's unless the density has a maximum there.", "The remaining notes are on the crystal's structure and ground state.", "r²SCAN puts the magnetic metals Cr, Fe and Co too low in energy beside many of their compounds, so one that has been made can seem unstable, most of all where that element is among its competing phases.", "r²SCAN can give a metal moments that are too large, or that the real one lacks, and can choose the wrong order."], "caution": "The crystal's structure or ground state is in some doubt; see the notes after the results.", "structure": {"cell": {"a": 6.461, "c": 3.435}, "sites": [["Sc", "1a", 0, 0, 0], ["Co", "3j", 0.534, 0.466, 0], ["Co", "3k", 0.2003, 0.7997, 0.5], ["P", "1c", "1/3", "2/3", 0], ["P", "3k", 0.8135, 0.1865, 0.5]], "relaxed_in": "r²SCAN", "starting_structure": "a calculated one, made by putting other elements into a structure from the Materials Project or the Crystallography Open Database and relaxing it with the learned potential PET-OMat"}, "values": {"mean_charges_e": {"Sc": 1.64, "Co": 0.13, "P": -0.61}, "charges_of_unlike_sites_e": {"Co1": 0.22, "Co2": 0.05, "P1": -0.56, "P2": -0.63}, "mean_basin_volumes_Å3": {"Sc": 9.7, "Co": 10.0, "P": 13.6}}, "ground_state": {"method": "r²SCAN", "program": "our DFT code", "energy_above_hull_meV_per_atom": 22, "magnetic_order": "antiferromagnetic"}, "notes_on_the_results": {"notes": ["The remaining notes are on the crystal's structure and ground state.", "The ground state's bands, in r²SCAN, touch or overlap only slightly, and that functional can close a real gap."]}, "run_times": {"this_property": ["Our DFT code, r²SCAN single point with Bader charges (22 atoms, 448 k-points, spin-polarised): 60 s on 16 vCPUs (AMD EPYC)."]}}